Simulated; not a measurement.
{"formula": "Nb12AuGa3", "space_group": "Pmmm", "property": "Mössbauer parameters", "of": {"nucleus": "197Au"}, "method": {"name": "r²SCAN", "program": "dft", "known_error": "Those of linear gold(I) were 11 to 38% too small, and those of square-planar gold(III) up to 1.9 mm/s off, most of all where the measured one is near zero. These runs use the DFT code's usual PAW data, as the ground state did."}, "notes": ["The hyperfine field rests on the calculated magnetic order, leaves out its orbital and dipolar parts, which can be as large, and isn't given as a value. It has hardly been tested at this nucleus, and may be several times off.", "Spin–orbit coupling is left out, which can move the gradients at and beside Au. In our tests it moved some heavy elements' by next to nothing, and Bi's in Bi₂Se₃ by over half.", "The gradients are those of the magnetic state, whose order, uneven filling of the orbitals or slight distortion can give a site a gradient or an asymmetry that the structure's symmetry forbids.", "The line was fitted to shifts from −1.47 to +2.45 mm/s, so one outside that range may be further off."], "caution": "The crystal's structure or ground state is in some doubt; see the notes after the results.", "structure": {"cell": {"a": 5.169, "b": 5.184, "c": 10.357}, "sites": [["Nb", "2m", 0, 0.2511, 0], ["Nb", "2n", 0, 0.249, 0.5], ["Nb", "2s", 0.5, 0, 0.1219], ["Nb", "2s", 0.5, 0, 0.3723], ["Nb", "4x", 0.2498, 0.5, 0.2524], ["Au", "1f", 0.5, 0.5, 0], ["Ga", "1h", 0.5, 0.5, 0.5], ["Ga", "2q", 0, 0, 0.2514]], "relaxed_in": "r²SCAN", "starting_structure": "a calculated one from the Alexandria database"}, "values": {"sites": {"Au": {"isomer_shift_mm_per_s": null, "quadrupole_splitting_mm_per_s": 0.47, "Vzz_1e21_V_per_m2": 4.34, "asymmetry": 0.44, "Vzz_axis": "along c", "contact_hyperfine_field_T": null}}}, "ground_state": {"method": "r²SCAN", "program": "dft", "energy_above_hull_meV_per_atom": 37, "magnetic_order": "ferromagnetic", "kind_of_order_is_decided_in_this_method": false}, "notes_on_the_results": {"notes": ["The parameters are for atoms at rest. Velocities are for the γ ray of 77.3 keV. The splitting has the sign of eQVzz, for the ground level's tabulated quadrupole moment Q of +547 mb (Stone, IAEA, INDC(NDS)-0833, 2021).", "At Au the isomer shift comes out as +5.45 mm/s.", "At Au the calculation gives a contact hyperfine field of −11.0 T, counted as positive along the crystal's net spin moment.", "By Löwdin's projections in the DFT code, Au's d orbitals hold 9.37 electrons, and dxy + dx²−y² − (dxz + dyz)/2 − dz² is 0.00, with z along the axis of Vzz. These counts move charge from anions to cations, so they compare only between sites with like neighbours, and to about 0.03 electron. A positive imbalance makes Vzz more positive, but uneven p orbitals, which aren't counted, often outweigh it.", "The isomer shift is against a source in Pt, from the density at the nucleus by a straight line that is fitted to the measured shifts of 12 sites. It misses those by nearly a fifth of their range, so the shift isn't given as a value.", "The remaining notes are on the crystal's structure and ground state.", "The magnetic order is undecided, since the lowest states are too close to rank with confidence. DFT often gives a metal weak moments that the real one lacks, so this one's may not be real."]}, "run_times": {"this_property": ["r²SCAN single point with electric field gradients (16 atoms, 648 k-points, spin-polarised): 3.0 min on 16 vCPUs (Intel Xeon).", "r²SCAN single point with electric field gradients on a coarser k-mesh as a check (16 atoms, 320 k-points, spin-polarised): 69 s on 16 vCPUs (Intel Xeon).", "r²SCAN single point (16 atoms, 320 k-points, spin-polarised): 65 s on 16 vCPUs (AMD EPYC).", "Together these used 84 vCPU-minutes."]}}